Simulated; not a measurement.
{"material": "amorphous SiO₂/largely crystalline HfO₂ with an oxide layer of 75% Ho and 25% Ti", "family": "dipole layers between amorphous silica and largely crystalline hafnia", "design": {"dopant": "Ti", "codopant": "Ho", "share": 75}, "added_cations_1e14_per_cm2": {"Ho": 5.44, "Ti": 1.81}, "method": "Learned potentials made this structure. NEP89 quenched the two films, and PET-MAD relaxed them, and then, with every mass set to 25 u, melted the middle of the stack at 5000 K, held it at 3200 K for 4.5 ps, cooled it to 1400 K in 9 ps and then to 100 K, and relaxed it. r²SCAN in our DFT code at 500 eV (PAW, Γ point, dipole correction) then relaxed it for up to 12 steps, towards 0.12 eV/Å. Atoms tagged 0 stayed where the potentials put them, and those tagged 2 moved as one body. The undoped stacks' and crystalline oxides' values were calculated beforehand in our DFT code, with the same PAW files. A threshold shift is the vacuum step of a blank, which is the same stack with a layer of HfO₂, less this stack's. The learned potential is poor for open 4f shells, so it melted Y in place of Ho, and only the DFT relaxation tells the two apart. There Ho is trivalent, with its 4f electrons held in the core, so their levels are left out of the gap.", "check_against_measurements": "This method missed its check: for six elements, differences between mean shifts were 0.32 V off, where 0.25 was allowed and predicting no change gives 0.44. That supports a large change's direction, and not its size. The other quantities are unchecked. No measured shift was compared for Ho. Measured with Ti alone, in other stacks: about +0.25 V for 1 nm of its oxide (Maeng et al., Applied Physics Letters 96, 082905, 2010).", "limits": "There is no silicon channel, gate metal or fixed charge, and the layer was put at the interface by hand. The potentials have no explicit long-range electrostatics. PET-MAD's energies favour large dipoles more than r²SCAN's do, so it probably exaggerates differences between layers. The slab's free faces can set its gap. The melt's height is fixed by an assumed volume for each oxide, which the added thickness mostly repeats.", "note": "This is one small glass. Its step scatters from glass to glass by 0.6 to 1.2 V, depending on the layer, so only the mean of many is a prediction. A state's shares are as our DFT code divides it among the atoms, and another division would give other shares.", "caution": "Some of these results are doubtful; see the notes after them.", "zero_of_the_shifts": "The blank only adds HfO₂ to HfO₂, which should shift nothing, yet its vacuum step lies 0.26 ± 0.05 V from that of the stack with no layer, for an unknown cause. So the zero of these shifts is unsure by about that much, and those from the blank were mostly more negative than the measured ones. This layer's mean shift is negative from the blank and positive from the stack with no layer, so the calculation doesn't show which way it moves a threshold.", "threshold_shift_of_all_cells_V": {"mean": -0.199, "standard_error": 0.074, "cells": 127, "mean_from_the_stack_with_no_layer": 0.061}, "r2SCAN": {"vacuum_step_hafnia_less_silica_eV": -0.147, "slab_gap_eV": 3.076, "highest_filled_state_shares": {"O": 0.95, "Si": 0.0, "Hf": 0.04, "Ho": 0.0, "Ti": 0.0}, "lowest_empty_state_shares": {"O": 0.21, "Si": 0.01, "Hf": 0.0, "Ho": 0.03, "Ti": 0.74}, "threshold_shift_V": -1.71, "largest_force_left_eV_per_angstrom": 0.082, "dopants": {"Ho": {"effective_coordination_number": 5.77, "oxygen_bond_angstrom": 2.258, "share_of_its_oxygens_on_Si": 0.42, "share_of_its_oxygens_on_Hf": 0.58}, "Ti": {"effective_coordination_number": 4.04, "oxygen_bond_angstrom": 1.832, "share_of_its_oxygens_on_Si": 0.44, "share_of_its_oxygens_on_Hf": 0.22}}, "Si_O_Si_bridges": 39, "oxygens_on_one_Si": 18, "O_O_bonds": 0}, "structure_from_the_learned_potentials": {"cell_angstrom": [10.5, 10.5, 29.0], "elements": "O O Si O Si O O O O O Si Si O O O O O O O Si O O Si O O O O O Si O O O O Si O Si O Si O O Si O O O Si O O O Si O Si Si Si Si Si O O O O O O O O O Si Si Si Si O Si O Si Hf O O O Hf Hf O O O O O O Hf Hf O O O O O O O O O O O O O O O Hf Hf O O Hf Hf O O Hf Hf O O O Hf O O Hf Hf Hf O Hf O O O O O Hf O O Hf Hf O Hf O O O O Hf Hf O O Hf Hf O O Ho Ho O O Ho O O Ho Ho Ti O Ti O O O O O Ho O", "tags": "000100110111100000111011001101010000010101100100101111111100111110000000112212212121222121111221222222112111122221221122112121122211211112121112111111111111111111111", "positions_angstrom": [[3.497, 2.172, 6.203], [4.709, 10.22, 8.53], [0.591, 2.062, 8.565], [7.481, 2.59, 9.425], [2.102, 1.363, 6.213], [1.678, 7.81, 5.105], [0.819, 2.214, 10.183], [2.79, 3.962, 10.562], [9.574, 1.588, 8.221], [8.803, 0.407, 10.35], [6.776, 4.022, 9.731], [8.978, 5.428, 11.575], [5.407, 3.806, 10.588], [1.025, 2.388, 5.548], [9.637, 4.157, 6.296], [4.038, 8.484, 5.757], [7.383, 0.137, 8.172], [5.687, 0.768, 6.363], [4.894, 8.516, 10.659], [4.129, 4.659, 11.114], [9.952, 6.009, 10.367], [10.448, 8.305, 8.838], [4.531, 1.047, 9.469], [7.633, 4.983, 10.732], [1.365, 6.654, 7.486], [8.922, 6.267, 7.917], [8.289, 7.973, 10.118], [2.39, 7.904, 9.769], [2.509, 8.99, 5.863], [7.168, 8.402, 14.845], [2.26, 10.498, 5.338], [3.097, 1.342, 10.043], [4.19, 7.248, 8.134], [8.236, 1.189, 9.04], [9.948, 6.637, 5.57], [6.011, 10.142, 7.504], [7.526, 5.428, 5.876], [3.972, 7.504, 9.719], [5.747, 3.474, 6.278], [7.174, 6.14, 16.216], [4.978, 2.168, 6.818], [8.562, 6.59, 12.614], [8.923, 1.793, 13.6], [4.911, 2.234, 8.461], [9.001, 5.64, 6.425], [4.127, 4.94, 12.701], [5.216, 6.1, 6.238], [1.629, 1.094, 7.762], [9.327, 3.364, 13.831], [0.963, 3.523, 7.925], [4.116, 5.795, 14.1], [9.367, 7.072, 9.256], [6.256, 7.226, 15.498], [2.276, 2.442, 10.93], [7.933, 6.436, 19.236], [4.308, 6.131, 10.46], [5.449, 1.7, 14.002], [5.815, 9.551, 12.823], [6.573, 4.87, 8.331], [2.074, 9.091, 7.416], [5.646, 6.52, 14.059], [5.498, 0.666, 10.723], [9.521, 4.163, 12.415], [3.429, 10.224, 12.147], [4.888, 9.933, 11.6], [6.244, 4.941, 6.724], [4.938, 7.596, 6.766], [1.471, 7.997, 8.411], [6.199, 8.6, 7.038], [1.042, 6.544, 5.887], [1.518, 5.007, 5.603], [0.704, 3.779, 6.323], [9.734, 9.156, 19.856], [0.703, 1.465, 16.406], [6.285, 6.443, 22.08], [9.785, 3.92, 21.89], [4.508, 6.065, 18.157], [8.035, 5.328, 22.372], [8.031, 9.207, 23.826], [7.452, 2.353, 19.013], [6.285, 3.919, 21.888], [4.308, 7.684, 19.481], [2.785, 6.443, 22.081], [8.199, 7.808, 20.081], [4.534, 5.329, 22.372], [1.033, 0.08, 22.358], [8.038, 6.768, 23.892], [4.539, 2.514, 19.9], [9.784, 1.2, 22.072], [3.598, 9.82, 14.853], [8.008, 10.319, 20.208], [1.351, 0.439, 13.846], [4.904, 7.466, 16.415], [4.532, 9.208, 23.829], [4.535, 6.768, 23.895], [1.284, 5.095, 20.194], [6.282, 9.171, 21.876], [4.533, 3.954, 23.841], [9.785, 6.446, 22.07], [4.533, 1.512, 23.886], [9.785, 9.174, 21.874], [6.286, 7.918, 23.462], [3.503, 1.174, 13.981], [4.47, 10.069, 20.237], [2.785, 9.169, 21.875], [8.998, 5.288, 16.284], [7.745, 0.7, 18.076], [1.063, 10.369, 20.152], [4.032, 4.782, 15.34], [1.034, 5.328, 22.37], [9.785, 7.916, 23.457], [1.035, 3.954, 23.842], [1.034, 1.512, 23.888], [1.177, 8.52, 15.201], [2.785, 7.917, 23.463], [2.784, 1.195, 22.07], [1.823, 2.379, 18.668], [1.124, 0.657, 18.15], [9.785, 2.662, 23.47], [6.284, 2.661, 23.468], [5.641, 4.324, 17.834], [2.896, 8.439, 16.119], [8.033, 3.954, 23.844], [9.694, 10.398, 18.194], [2.783, 3.919, 21.887], [2.547, 9.767, 17.83], [0.19, 8.764, 12.124], [4.533, 0.079, 22.356], [1.03, 6.767, 23.892], [6.284, 1.196, 22.074], [6.149, 3.633, 19.715], [2.926, 3.631, 19.822], [8.034, 1.512, 23.89], [2.818, 8.954, 19.758], [0.829, 7.877, 19.492], [4.503, 5.129, 20.129], [7.764, 5.126, 20.156], [1.033, 9.207, 23.828], [0.994, 6.022, 18.514], [8.034, 0.082, 22.357], [9.193, 6.327, 18.21], [0.252, 4.659, 17.202], [6.121, 8.79, 19.771], [2.784, 2.661, 23.466], [9.3, 10.246, 15.1], [0.268, 3.169, 14.584], [1.87, 3.473, 16.34], [6.709, 7.635, 12.331], [3.5, 2.157, 15.724], [6.454, 6.881, 18.709], [5.558, 3.044, 15.84], [8.228, 9.314, 12.563], [2.861, 4.705, 18.077], [7.205, 0.304, 14.289], [9.549, 8.228, 14.246], [10.469, 1.088, 14.72], [7.065, 1.377, 16.305], [9.25, 9.318, 11.138], [6.438, 9.753, 18.132], [2.605, 2.287, 12.481], [8.246, 3.98, 14.886], [3.095, 7.046, 14.142], [2.569, 7.052, 17.623], [2.095, 8.882, 13.191], [9.938, 6.386, 15.15]]}, "structure_after_r2SCAN": {"cell_angstrom": [10.5, 10.5, 29.0], "elements": "O O Si O Si O O O O O Si Si O O O O O O O Si O O Si O O O O O Si O O O O Si O Si O Si O O Si O O O Si O O O Si O Si Si Si Si Si O O O O O O O O O Si Si Si Si O Si O Si Hf O O O Hf Hf O O O O O O Hf Hf O O O O O O O O O O O O O O O Hf Hf O O Hf Hf O O Hf Hf O O O Hf O O Hf Hf Hf O Hf O O O O O Hf O O Hf Hf O Hf O O O O Hf Hf O O Hf Hf O O Ho Ho O O Ho O O Ho Ho Ti O Ti O O O O O Ho O", "tags": "000100110111100000111011001101010000010101100100101111111100111110000000112212212121222121111221222222112111122221221122112121122211211112121112111111111111111111111", "positions_angstrom": [[3.497, 2.172, 6.203], [4.709, 10.22, 8.53], [0.591, 2.062, 8.565], [7.466, 2.584, 9.412], [2.102, 1.363, 6.213], [1.678, 7.81, 5.105], [0.762, 2.166, 10.171], [2.719, 3.914, 10.47], [9.574, 1.588, 8.221], [8.769, 0.411, 10.346], [6.722, 3.988, 9.705], [8.92, 5.317, 11.5], [5.349, 3.746, 10.537], [1.025, 2.388, 5.548], [9.637, 4.157, 6.296], [4.038, 8.484, 5.757], [7.383, 0.137, 8.172], [5.687, 0.768, 6.363], [4.946, 8.44, 10.529], [4.055, 4.562, 11.071], [9.919, 5.932, 10.33], [10.448, 8.305, 8.838], [4.526, 1.04, 9.471], [7.523, 5.002, 10.693], [1.365, 6.654, 7.486], [8.922, 6.267, 7.917], [8.224, 7.903, 10.036], [2.376, 7.852, 9.773], [2.509, 8.99, 5.863], [7.04, 8.182, 14.719], [2.26, 10.498, 5.338], [3.078, 1.342, 9.998], [4.19, 7.248, 8.134], [8.236, 1.189, 9.04], [9.948, 6.637, 5.57], [6.011, 10.142, 7.504], [7.526, 5.428, 5.876], [3.953, 7.433, 9.71], [5.747, 3.474, 6.278], [6.829, 5.808, 15.927], [4.978, 2.168, 6.818], [8.501, 6.447, 12.56], [8.667, 1.511, 13.262], [4.911, 2.234, 8.461], [9.001, 5.64, 6.425], [4.004, 4.666, 12.668], [5.216, 6.1, 6.238], [1.629, 1.094, 7.762], [9.074, 3.059, 13.557], [0.963, 3.523, 7.925], [3.99, 5.651, 13.969], [9.374, 7.049, 9.25], [6.044, 7.036, 15.281], [2.215, 2.402, 10.882], [7.498, 5.946, 18.936], [4.253, 6.084, 10.521], [5.236, 1.412, 13.745], [5.655, 9.306, 12.76], [6.573, 4.87, 8.331], [2.074, 9.091, 7.416], [5.466, 6.436, 13.781], [5.459, 0.601, 10.736], [9.405, 3.963, 12.223], [3.317, 10.051, 11.933], [4.823, 9.813, 11.521], [6.244, 4.941, 6.724], [4.938, 7.596, 6.766], [1.471, 7.997, 8.411], [6.199, 8.6, 7.038], [1.042, 6.544, 5.887], [1.518, 5.007, 5.603], [0.704, 3.779, 6.323], [9.302, 8.628, 19.499], [0.562, 0.934, 16.043], [5.838, 5.912, 21.72], [9.338, 3.389, 21.53], [4.15, 5.576, 17.646], [7.588, 4.797, 22.012], [7.584, 8.676, 23.465], [7.063, 1.848, 18.809], [5.838, 3.388, 21.528], [3.867, 7.191, 19.023], [2.338, 5.911, 21.721], [7.746, 7.309, 19.79], [4.088, 4.798, 22.012], [0.586, -0.451, 21.997], [7.591, 6.237, 23.532], [4.091, 2.01, 19.491], [9.337, 0.668, 21.712], [3.303, 9.59, 14.627], [7.587, 9.802, 19.842], [1.136, 0.19, 13.43], [4.652, 7.285, 16.124], [4.085, 8.677, 23.469], [4.088, 6.236, 23.535], [0.875, 4.635, 19.821], [5.835, 8.64, 21.516], [4.086, 3.423, 23.481], [9.338, 5.914, 21.71], [4.086, 0.981, 23.526], [9.338, 8.643, 21.514], [5.839, 7.386, 23.102], [3.304, 0.946, 13.8], [4.046, 9.551, 19.888], [2.338, 8.638, 21.515], [8.653, 4.961, 16.021], [7.346, 0.241, 17.808], [0.616, 9.86, 19.815], [4.049, 4.766, 15.31], [0.587, 4.797, 22.01], [9.338, 7.385, 23.097], [0.588, 3.423, 23.482], [0.587, 0.98, 23.528], [0.948, 8.282, 14.838], [2.338, 7.386, 23.102], [2.337, 0.664, 21.71], [1.357, 1.937, 18.333], [0.706, 0.175, 17.865], [9.338, 2.13, 23.11], [5.837, 2.13, 23.108], [5.337, 3.85, 17.516], [2.627, 8.123, 15.845], [7.586, 3.423, 23.484], [9.289, 9.929, 17.845], [2.336, 3.387, 21.526], [2.161, 9.336, 17.543], [0.023, 8.55, 11.938], [4.086, -0.452, 21.996], [0.583, 6.236, 23.532], [5.837, 0.664, 21.714], [5.714, 3.125, 19.402], [2.522, 3.182, 19.478], [7.587, 0.981, 23.53], [2.412, 8.444, 19.424], [0.43, 7.396, 19.101], [4.079, 4.628, 19.756], [7.326, 4.621, 19.82], [0.586, 8.676, 23.468], [0.634, 5.566, 18.14], [7.587, -0.449, 21.996], [8.791, 5.874, 17.95], [-0.18, 4.164, 16.92], [5.688, 8.294, 19.397], [2.337, 2.13, 23.106], [9.083, 10.009, 14.835], [-0.026, 2.818, 14.374], [1.45, 2.94, 16.188], [6.623, 7.462, 12.154], [3.303, 2.048, 15.446], [6.038, 6.393, 18.367], [5.369, 2.805, 15.537], [8.057, 9.142, 12.436], [2.464, 4.249, 17.715], [7.014, 0.057, 14.095], [9.39, 7.982, 14.087], [10.264, 0.781, 14.36], [6.779, 1.077, 16.059], [9.124, 9.262, 11.062], [6.027, 9.298, 17.777], [2.464, 2.224, 12.426], [7.95, 3.696, 14.541], [2.887, 6.819, 13.906], [2.182, 6.586, 17.138], [1.95, 8.661, 12.918], [9.683, 6.203, 15.152]]}, "notes_on_the_results": {"known_limit": "Where our DFT code holds a lanthanide's 4f shell in the core, it uses pslibrary's PAW files with an added f projector. That projector was set by agreement with VASP, so a repeat in VASP isn't wholly independent. "}, "run_times": ["melt and quench of 2 cells with the learned potential PET-MAD, 64 runs (165 atoms): 2,099 to 6,058 s each on 4 vCPUs (AMD EPYC, Intel Xeon).", "r²SCAN relaxation in our DFT code, 128 runs (165 atoms): 140 to 911 s each on 16 vCPUs (AMD EPYC, Intel Xeon).", "HSE06 single point in our DFT code, 4 runs (165 atoms): 481 to 736 s each on 16 vCPUs (AMD EPYC)."]}